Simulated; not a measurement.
{"series": "The ions of P(OH)X2, in the gas", "what_changes": "the ligand X", "about": "These values are gathered from the members' own records, and the series may have further members that aren't given here. A pair of members is compared in the methods that have both. The methods disagree on it if two put it in opposite orders, each by more than any stated margin, and it's otherwise too close to tell if one is within that margin. Signs are counted likewise. A percentage is null where the mean size is within the margin. Agreement between methods doesn't show that they're right.", "quantities": [{"quantity": "the vertical ionisation energy, in eV", "methods_and_checks": ["Single points in PySCF, in a triple-zeta basis with diffuse functions (quadruple zeta for CCSD(T)), on ωB97X-D3(BJ) structures, with a shared spin–orbit shift and, unless the value is vertical, zero-point energy. A member may never have been made. The check that follows covers only the members that are marked as within it. On 58 measured vertical ionisation energies of main-group molecules (all closed-shell, and mostly halides, hydrides and organics), ωB97M-V is off by a mean of 0.14 eV (1.3%), which passes the limit of 3% that was set beforehand, as do its trends."], "members": [{"member": "PH2(OH) (X = H)", "ωB97M-V": 9.99, "PBE0-D3(BJ)": 9.86, "r²SCAN-D4": 9.77, "B2GP-PLYP-D3(BJ)": 9.9, "CCSD(T)": 10.03}, {"member": "P(NEtMe)2(OH) (X = NEtMe, ethylmethylamido)", "ωB97M-V": 7.86, "PBE0-D3(BJ)": 7.52, "r²SCAN-D4": 7.3, "B2GP-PLYP-D3(BJ)": 7.79}, {"member": "P(NEt2)2(OH) (X = NEt2, diethylamido)", "ωB97M-V": 7.34, "PBE0-D3(BJ)": 7.11, "r²SCAN-D4": 6.95, "B2GP-PLYP-D3(BJ)": 7.3}, {"member": "P(OH)(OiPr)2 (X = OiPr, isopropoxo)", "ωB97M-V": 9.11, "PBE0-D3(BJ)": 8.86, "r²SCAN-D4": 8.67, "B2GP-PLYP-D3(BJ)": 9.03}], "agreement": {"margin": 0.05, "all methods": {"on_each_member's_sign": {"agree": 4, "disagree": 0}, "on_each_pair's_order": {"agree": 6, "disagree": 0}}, "PBE0-D3(BJ) against ωB97M-V": {"on_each_member's_sign": {"agree": 4, "disagree": 0}, "on_each_pair's_order": {"agree": 6, "disagree": 0}, "mean_difference": -0.238, "mean_absolute_difference_as_percent_of_the_mean_size": 2.8, "mean_absolute_difference_in_changes_between_members_as_percent_of_their_mean_size": 7.1}, "r²SCAN-D4 against ωB97M-V": {"on_each_member's_sign": {"agree": 4, "disagree": 0}, "on_each_pair's_order": {"agree": 6, "disagree": 0}, "mean_difference": -0.403, "mean_absolute_difference_as_percent_of_the_mean_size": 4.7, "mean_absolute_difference_in_changes_between_members_as_percent_of_their_mean_size": 11.6}, "B2GP-PLYP-D3(BJ) against ωB97M-V": {"on_each_member's_sign": {"agree": 4, "disagree": 0}, "on_each_pair's_order": {"agree": 6, "disagree": 0}, "mean_difference": -0.07, "mean_absolute_difference_as_percent_of_the_mean_size": 0.8, "mean_absolute_difference_in_changes_between_members_as_percent_of_their_mean_size": 1.7}}}, {"quantity": "the adiabatic ionisation energy, in eV", "methods_and_checks": ["Single points in PySCF, in a triple-zeta basis with diffuse functions (quadruple zeta for CCSD(T)), on ωB97X-D3(BJ) structures, with a shared spin–orbit shift and, unless the value is vertical, zero-point energy. A member may never have been made. Each ion has the lowest form that any start reached. Other isomers weren't searched for, and may lie lower. The check that follows covers only the members that are marked as within it. On 34 measured adiabatic ionisation energies of main-group molecules (mostly small hydrides, halides and alkyls, and none of Ga, In, Sn or Zn), ωB97M-V is off by a mean of 0.16 eV (1.6%), which passes the limit of 3% that was set beforehand, as do its trends."], "members": [{"member": "PH2(OH) (X = H)", "ωB97M-V": 9.18, "PBE0-D3(BJ)": 9.04, "r²SCAN-D4": 8.97, "B2GP-PLYP-D3(BJ)": 9.05, "CCSD(T)": 9.2}, {"member": "P(NEtMe)2(OH) (X = NEtMe, ethylmethylamido)", "ωB97M-V": 7.18, "PBE0-D3(BJ)": 6.94, "r²SCAN-D4": 6.81, "B2GP-PLYP-D3(BJ)": 7.02}, {"member": "P(NEt2)2(OH) (X = NEt2, diethylamido)", "ωB97M-V": 7.04, "PBE0-D3(BJ)": 6.79, "r²SCAN-D4": 6.69, "B2GP-PLYP-D3(BJ)": 6.89}, {"member": "P(OH)(OiPr)2 (X = OiPr, isopropoxo)", "ωB97M-V": 7.98, "PBE0-D3(BJ)": 7.74, "r²SCAN-D4": 7.58, "B2GP-PLYP-D3(BJ)": 7.81}], "agreement": {"margin": 0.05, "all methods": {"on_each_member's_sign": {"agree": 4, "disagree": 0}, "on_each_pair's_order": {"agree": 6, "disagree": 0}}, "PBE0-D3(BJ) against ωB97M-V": {"on_each_member's_sign": {"agree": 4, "disagree": 0}, "on_each_pair's_order": {"agree": 6, "disagree": 0}, "mean_difference": -0.218, "mean_absolute_difference_as_percent_of_the_mean_size": 2.8, "mean_absolute_difference_in_changes_between_members_as_percent_of_their_mean_size": 4.6}, "r²SCAN-D4 against ωB97M-V": {"on_each_member's_sign": {"agree": 4, "disagree": 0}, "on_each_pair's_order": {"agree": 6, "disagree": 0}, "mean_difference": -0.332, "mean_absolute_difference_as_percent_of_the_mean_size": 4.2, "mean_absolute_difference_in_changes_between_members_as_percent_of_their_mean_size": 8.2}, "B2GP-PLYP-D3(BJ) against ωB97M-V": {"on_each_member's_sign": {"agree": 4, "disagree": 0}, "on_each_pair's_order": {"agree": 6, "disagree": 0}, "mean_difference": -0.153, "mean_absolute_difference_as_percent_of_the_mean_size": 1.9, "mean_absolute_difference_in_changes_between_members_as_percent_of_their_mean_size": 1.8}}}, {"quantity": "the peak of the total cross section for ionisation by electrons, in Å²", "methods_and_checks": ["The binary-encounter-Bethe (BEB) model, on PySCF's Hartree–Fock orbitals with its threshold moved to DFT's ionisation energy, or on G₀W₀'s levels from ωB97X-D3(BJ). Both have core potentials beyond Ne. On 13 measured peak cross sections of main-group molecules (etchants, CO2 and halides of Si, Ga, Ge and Sn), BEB on Hartree–Fock's levels is off by a mean of 1.54 Å² (20.6%), and it misses the limits that were set beforehand (20% in values, 50% in their differences, and 85% of those with the right sign). On those 13, BEB on G₀W₀'s levels is off by 22.7%, and misses the limits too. On 7 more (alcohols, oxides of nitrogen and C2H2), which are too few to judge, the two are off by 12.5% and 20.6%, or 16.1% and 19.5% with a rough value for SiMe4."], "members": [{"member": "PH2(OH) (X = H)", "BEB on Hartree–Fock's levels": 5.8, "BEB on G₀W₀'s levels": 6.29}, {"member": "P(NEtMe)2(OH) (X = NEtMe, ethylmethylamido)", "BEB on Hartree–Fock's levels": 25.1, "BEB on G₀W₀'s levels": 28.5}, {"member": "P(NEt2)2(OH) (X = NEt2, diethylamido)", "BEB on Hartree–Fock's levels": 30.4, "BEB on G₀W₀'s levels": 34.7}, {"member": "P(OH)(OiPr)2 (X = OiPr, isopropoxo)", "BEB on Hartree–Fock's levels": 22.5, "BEB on G₀W₀'s levels": 25.7}], "agreement": {"BEB on G₀W₀'s levels against BEB on Hartree–Fock's levels": {"on_each_member's_sign": {"agree": 4, "disagree": 0}, "on_each_pair's_order": {"agree": 6, "disagree": 0}, "mean_difference": 2.85, "mean_absolute_difference_as_percent_of_the_mean_size": 13.6, "mean_absolute_difference_in_changes_between_members_as_percent_of_their_mean_size": 15.2}}}, {"quantity": "the mean static electronic polarisability, in Å³", "methods_and_checks": ["ωB97M-V without its VV10 term, in PySCF, with all electrons in x2c-TZVPPall and diffuse functions. The polarisability is the electronic part alone, from the dipole in small static fields. The check that follows covers only the members that are marked as within it. On 16 measured polarisabilities (of hydrides, halides, three metallocenes and OsO4), ωB97M-V is off by a mean of 0.31 Å³ (3.6%), which passes the limit of 6% that was set beforehand, as do its trends."], "members": [{"member": "PH2(OH) (X = H)", "ωB97M-V": 4.96}, {"member": "P(NEtMe)2(OH) (X = NEtMe, ethylmethylamido)", "ωB97M-V": 18.2}, {"member": "P(NEt2)2(OH) (X = NEt2, diethylamido)", "ωB97M-V": 22.0}, {"member": "P(OH)(OiPr)2 (X = OiPr, isopropoxo)", "ωB97M-V": 17.0}]}]}